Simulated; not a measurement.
{"film": "amorphous Ga–Zn oxide (Ga:Zn = 1:1)", "defect": "one added H", "method": "Plane-wave PAW DFT in VASP 6.6.1, with the potentials In_d, Ga_d_GW, Zn, O and H, at 450 eV, in a periodic amorphous cell of about 72 metal atoms, made self-consistent at the one k-point (¼, ¼, ¼). Each run begins with a rough one in PBEsol, which in a charged cell gives a BRMIX warning, as it starts from neutral atoms. Every run is a single point at a structure that r²SCAN relaxed in our DFT code, in a cell that a learned potential had quenched. A defect's structure is a minimum from a search about one site. It needn't be the lowest there, nor its charge the stable one. The cell has one defect for about 100 O, and a uniform background cancels any charge. Its O are matched to the perfect film's by the least movement, which also names any vacant site, and a distance from the defect is from the nearest of that site and its H. The O K edge is the absorption of X-rays by one O's 1s electron, in the dipole approximation, as the mean of three polarisations. The cell is made self-consistent, without spin, with a whole 1s electron or half of one taken from that O and from the cell, in the meta-GGA r²SCAN or LAK. With that density held, the empty levels are found at four special k-points. A line's energy is its level, plus the cost in total energy of the whole hole in the same functional, plus one constant for each method, which puts crystalline ZnO's highest peak at 537.6 eV, the median of seven published spectra, which span 1.1 eV. Lines are Gaussians, 1 eV wide at half height, and there are no vibrations or excitations of a second electron. Everything is for 528 to 548 eV. The edge is where the cross-section first reaches 0.25 Mb, the mean energy is weighted by it, and a peak is a maximum that stands out by 3% of the highest. An initial-state shift is the depth of r²SCAN's 1s level with no hole, less the mean in the perfect cell. For that, the levels of the half of the atoms that lie furthest from the defect are aligned with the perfect cell's. The O is the hydroxyl's, or at a vacancy the one within 4 Å whose level the vacancy changes most, up or down. It's compared with the O at the same site of the perfect film. A film's spectrum would be the mean over all its O. The initial-state shifts aren't corrected for the charged defect's periodic images or background. In, Ga and Zn count as bonded to O within 2.65, 2.35 and 2.5 Å, and to H within 2.45, 2.2 and 2.25, and H to O within 1.3.", "film's_making": "The film is modelled by 8 cubic, periodic and stoichiometric cells of 162 atoms, with no surface and no hydrogen of their own. A learned potential cooled each from a melt, at 10 K/ps from 1,900 to 700 K, at no pressure. r²SCAN relaxed the cells to zero pressure, though a cube keeps a shear stress of about 1 GPa, and aged them: it put a vacancy (neutral, and +2) or a proton at each O, or a hydride beside each metal atom, relaxed, undid that and relaxed again, and kept any form that was over 0.04 eV lower with no O–O or metal–metal bond. A wider search can still find lower ones. A sputtered or ALD film isn't made so, and its structure may differ.", "known_errors": "At three sites in r²SCAN with a whole hole, a 3×3×3 mesh in place of the four k-points changed the cross-section by 1% on average, and moved the edge and peaks by at most 0.1 eV, though a faint peak can come or go. No larger cell was tried, and no second code has repeated a spectrum.", "lab_check": "Six measured peaks of crystalline β-Ga₂O₃, In₂O₃ and Mg(OH)₂ were compared with our nearest ones. On the scale that we had fixed beforehand, from the highest peaks of ZnO and MgO, r²SCAN's with a whole hole were 1.0 eV off on average, or 30% of the peaks' spacing, which misses our bar of 15%. That matched different peaks of MgO, so after seeing the spectra we set the scale here on ZnO alone. On it the miss is 0.5 eV (15%) with a whole hole in either functional, which is no fresh test. Half a hole does as well on the oxides, but gives no separate first peak in the hydroxide. The heights weren't checked, and we found no measured spectrum of a film like these or of a defect.", "series": "O K edges: added H atoms in amorphous Ga–Zn oxide (Ga:Zn = 1:1)", "cell": {"name": "cell 1, site 118", "atoms_with_no_defect": "Ga36 Zn36 O90", "side_Å": 12.61, "film's_density_g/cm³": 5.17}, "charge": "+1", "hydrogen_is": "a hydroxyl", "atoms_within_4_Å_of_the_defect_or_described_below,_by_their_numbers_in_this_cell,_xyz_in_Å": "H 162: 0.00 0.00 0.00; O 116: 0.96 0.12 0.18; O 142: -1.58 0.24 -0.66; Ga 35: -2.05 0.79 1.05; Ga 14: 1.99 -1.24 1.02; Zn 42: 1.02 1.68 1.65; Zn 69: 1.59 -0.87 -1.83; Zn 61: -0.90 1.56 -1.89; O 72: -0.82 2.07 1.47; O 147: -1.77 -0.72 2.11; O 108: 1.12 0.85 -2.64; O 114: 0.72 -2.22 1.92; Zn 49: -2.30 -1.44 -1.34; Ga 19: -1.09 -2.40 1.60; O 118: -1.54 -2.80 -0.12; Zn 71: 2.22 1.92 -1.44; O 144: 2.92 -1.45 -0.55; O 120: 2.33 2.55 0.45; O 146: 0.88 -2.60 -2.34; O 159: -1.08 3.43 -1.24; O 87: 1.41 1.03 3.40", "about_this_form": ["The film doesn't go back once this defect is undone, so its changes include a lasting rearrangement."], "O": "atom 116", "is": "a hydroxyl's O", "neighbours_(and_how_many_O_each_metal_has)": "Ga at 1.90 Å (4 O), Zn at 2.14 Å (4 O), Zn at 2.33 Å (4 O); H at 0.989 Å", "from_the_defect_Å": 0.99, "in_the_perfect_film": "Ga at 1.94 Å (4 O), Zn at 2.05 Å (4 O), Zn at 2.09 Å (5 O), Zn at 2.10 Å (5 O)", "moved_from_there_Å": 0.73, "initial-state_shift_in_r²SCAN_eV": 0.66, "of_which_the_change_from_the_perfect_film_eV": 0.48, "absorption_in_the_perfect_film": {"cross-section_in_Mb_at_every_0.5_eV_from_528_eV": {"r²SCAN, whole hole": "0.00 0.00 0.00 0.00 0.00 0.00 0.02 0.11 0.46 0.96 1.09 0.90 0.81 0.79 0.80 0.78 0.75 0.78 0.80 0.75 0.67 0.60 0.54 0.53 0.56 0.55 0.45 0.38 0.41 0.48 0.49 0.44 0.40 0.41 0.39 0.34 0.32 0.35 0.37 0.39 0.41", "r²SCAN, half a hole": "0.00 0.00 0.00 0.00 0.00 0.01 0.05 0.16 0.39 0.78 1.05 1.02 0.91 0.86 0.90 0.89 0.90 0.95 0.97 0.94 0.86 0.75 0.67 0.68 0.75 0.67 0.53 0.50 0.55 0.62 0.59 0.53 0.51 0.48 0.42 0.38 0.39 0.41 0.43 0.47 0.46", "LAK, whole hole": "0.00 0.00 0.00 0.00 0.00 0.00 0.03 0.17 0.60 1.00 1.00 0.84 0.80 0.76 0.74 0.74 0.73 0.76 0.77 0.72 0.64 0.55 0.50 0.51 0.54 0.52 0.43 0.36 0.40 0.48 0.50 0.44 0.40 0.40 0.38 0.33 0.32 0.35 0.36 0.39 0.40"}, "peaks_in_eV_(and_Mb)": {"r²SCAN, whole hole": "532.8 (1.10), 536.9 (0.80), 540.2 (0.56), 542.8 (0.50)", "r²SCAN, half a hole": "533.1 (1.06), 536.9 (0.97), 540.0 (0.75), 542.6 (0.62)", "LAK, whole hole": "532.7 (1.05), 536.8 (0.78), 540.1 (0.54), 542.8 (0.50)"}, "edge_eV": {"r²SCAN, whole hole": 531.76, "r²SCAN, half a hole": 531.73, "LAK, whole hole": 531.63}, "mean_energy_eV": {"r²SCAN, whole hole": 538.42, "r²SCAN, half a hole": 538.66, "LAK, whole hole": 538.39}}, "absorption_with_the_defect": {"cross-section_in_Mb_at_every_0.5_eV_from_528_eV": {"r²SCAN, whole hole": "0.00 0.00 0.00 0.00 0.00 0.00 0.00 0.00 0.00 0.01 0.05 0.17 0.42 0.68 0.78 0.85 0.84 0.81 0.93 1.14 1.37 1.48 1.32 1.11 0.90 0.71 0.59 0.54 0.50 0.45 0.40 0.36 0.35 0.36 0.36 0.35 0.33 0.35 0.38 0.40 0.39", "r²SCAN, half a hole": "0.00 0.00 0.00 0.00 0.00 0.00 0.00 0.00 0.01 0.03 0.09 0.20 0.37 0.50 0.60 0.66 0.65 0.68 0.80 0.86 1.01 1.25 1.46 1.48 1.25 0.99 0.90 0.89 0.85 0.74 0.63 0.56 0.52 0.49 0.46 0.44 0.43 0.46 0.47 0.45 0.44", "LAK, whole hole": "0.00 0.00 0.00 0.00 0.00 0.00 0.00 0.00 0.00 0.02 0.06 0.17 0.41 0.65 0.76 0.83 0.82 0.80 0.93 1.15 1.35 1.44 1.28 1.08 0.89 0.71 0.58 0.51 0.47 0.42 0.38 0.35 0.34 0.37 0.38 0.36 0.34 0.34 0.37 0.39 0.38"}, "peaks_in_eV_(and_Mb)": {"r²SCAN, whole hole": "535.7 (0.85), 538.4 (1.48)", "r²SCAN, half a hole": "539.3 (1.50)", "LAK, whole hole": "538.4 (1.44)"}, "edge_eV": {"r²SCAN, whole hole": 533.69, "r²SCAN, half a hole": 533.66, "LAK, whole hole": 533.7}, "mean_energy_eV": {"r²SCAN, whole hole": 539.51, "r²SCAN, half a hole": 540.21, "LAK, whole hole": 539.52}}, "change_from_the_perfect_film_eV": {"edge": {"r²SCAN, whole hole": 1.93, "r²SCAN, half a hole": 1.93, "LAK, whole hole": 2.07}, "mean energy": {"r²SCAN, whole hole": 1.09, "r²SCAN, half a hole": 1.55, "LAK, whole hole": 1.13}}, "run_times": ["r²SCAN ground state, with core levels and field gradients, in VASP, 2 runs (162 to 163 atoms): 432 to 800 s each on 16 vCPUs (AMD EPYC, Intel Xeon).", "r²SCAN single point with a core hole, and its absorption at that density, in VASP, 2 runs (162 to 163 atoms): 1,332 to 1,619 s each on 16 vCPUs (AMD EPYC, Intel Xeon).", "r²SCAN single point with half a core hole, and its absorption at that density, in VASP, 2 runs (162 to 163 atoms): 1,645 to 1,697 s each on 16 vCPUs (AMD EPYC, Intel Xeon).", "LAK single point with a core hole, and its absorption at that density, in VASP, 2 runs (162 to 163 atoms): 1,499 to 1,575 s each on 16 vCPUs (AMD EPYC, Intel Xeon).", "LAK ground state, with core levels and field gradients, in VASP, 2 runs (162 to 163 atoms): 542 to 633 s each on 16 vCPUs (AMD EPYC, Intel Xeon)."]}